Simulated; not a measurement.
{"formula": "AgIn5Ga2", "space_group": "Cmcm", "property": "orbital make-up of the electronic states", "method": {"name": "r²SCAN, with Löwdin's projections of the states", "program": "our DFT code", "known_error": "In our tests on 61 crystals, our DFT code and VASP agreed within 0.05 eV on a centre and 1 point on a share nine times in ten, but another choice of orbitals often changes a share by 10 to 60% of itself, and typically moves a centre by 0.1 eV, or by 0.3 for an early metal's d and 0.7 for a metal's p."}, "notes": ["Our DFT code projects the states on free atoms' orbitals, made orthogonal by Löwdin's method, and our own script averages over energy, so counts and shares are approximate.", "A shell's centre is the mean energy of the middle 80% of its filled states, over all its element's atoms, and its marks are the means around their 10% and 90% points. Its count includes its share of the bonds, so a formally empty shell has one too.", "Energies are from the Fermi level, and states are counted down to −12 eV, or −17 for In 5s, In 5p, Ga 4s and Ga 4p. A shell may have gaps between its marks, so its centre is a mean and needn't be a level. Weight in a distant band can pull a mark far out, and the centre too.", "Densities of states are of both spins, and are converged to about 5%, except beside narrow peaks and in dips. Those at the Fermi level are averaged over about 0.1 eV, so beside a steep edge they take in its tail.", "The rest of the states lies in shells that aren't named, such as most elements' outer s, or in no orbital, as between the atoms. Most metals' empty p shells aren't projected on, so their neighbours' counts and shares take in part of that weight.", "These states are calculated without spin–orbit coupling, which would split In 5p."], "caution": "The crystal's structure or ground state is in some doubt; see the notes after the results.", "structure": {"cell": {"a": 3.379, "b": 12.688, "c": 17.452}, "sites": [["Ag", "4c", 0, 0.1093, 0.25], ["In", "4c", 0, 0.4265, 0.25], ["In", "8f", 0, 0.0963, 0.0836], ["In", "8f", 0, 0.3777, 0.0669], ["Ga", "8f", 0, 0.2478, 0.6719]], "relaxed_in": "r²SCAN", "starting_structure": "a calculated one from the Alexandria database"}, "values": {"filled_shells": {"Ag 4d": {"electrons_per_atom": 9.7, "centre_eV": -5.39, "lower_mark_eV": -6.2, "upper_mark_eV": -4.3}, "In 5s": {"electrons_per_atom": 1.3, "centre_eV": -4.74, "lower_mark_eV": -8.6, "upper_mark_eV": -1.2}, "In 5p": {"electrons_per_atom": 1.7, "centre_eV": -3.54, "lower_mark_eV": -8.1, "upper_mark_eV": -0.5}, "Ga 4s": {"electrons_per_atom": 1.3, "centre_eV": -5.69, "lower_mark_eV": -9.6, "upper_mark_eV": -1.3}, "Ga 4p": {"electrons_per_atom": 2.0, "centre_eV": -3.88, "lower_mark_eV": -8.1, "upper_mark_eV": -0.6}}, "states_at_the_fermi_level_per_eV_per_atom": 0.4, "mean_states_per_eV_per_atom_in_ranges_from_the_fermi_level": {"−1.5 to 0 eV": 0.4, "−0.3 to 0 eV": 0.39, "0 to 0.3 eV": 0.4, "0 to 1.5 eV": 0.42}, "shares_at_the_fermi_level_percent": {"In 5p": 49, "Ga 4p": 20, "In 5s": 18, "Ga 4s": 6, "Ag 4d": 2, "the rest": 5}, "states_at_the_fermi_level_per_eV_per_atom_of_its_element": {"Ag 4d": 0.052, "In 5s": 0.12, "In 5p": 0.31, "Ga 4s": 0.095, "Ga 4p": 0.32}}, "ground_state": {"method": "r²SCAN", "program": "our DFT code", "energy_above_hull_meV_per_atom": 79, "magnetic_order": "none"}, "notes_on_the_results": {"notes": ["Within 1.5 eV of the Fermi level the density of states, per eV and atom and averaged over about 0.1 eV, is highest (0.47) at +0.55 eV. Within 1.5 eV of the Fermi level it is lowest (0.38) at +0.05 eV.", "The remaining notes are on the crystal's structure and ground state.", "The crystal's relaxation moved far from the starting structure."]}, "run_times": {"this_property": ["Our DFT code, r²SCAN single point with density of states (16 atoms, 363 k-points, 1,600-point k-mesh for the density of states): 1.7 min on 16 vCPUs (AMD EPYC)."]}}